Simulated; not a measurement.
{"formula": "C", "space_group": "Fd-3m", "property": "a dopant's or impurity's charge states, levels and formation energy", "of": {"defect": "Ge on C's site"}, "series": ["Guests on C's site in C (Fd-3m)", "Ge on C's site in different crystals"], "results": {"r²SCAN": {"method": {"name": "r²SCAN supercell at one k-point, searched from several starting structures in PBEsol, corrected for its size, and set against HSE06's band edges, with the energies of the states that are stable or nearly so from a larger supercell of 280 atoms", "program": "VASP 6.6.1 for the supercells and the alignment of the band edges, and our DFT code for the host's permittivities, gap in HSE06 and competing phases, with our own scripts for the search, the relaxations and the size correction", "known_error": "As it's run here, against 16 measured levels of s and p elements on a site (12 in Si or Ge), this method was 0.09 eV off on average, or 7% of the gap (34% at worst), where guessing mid-gap is 31% off. That passed our mark. It gave no value for 2 more. The tests of the method as it's run here weren't blind: the calculation, and our rules for which values count, were refined after results on those cases had been seen, though nothing was fitted to them. Formation energies were checked only for 8 interstitial 3d metals in Si, and were 0.43 eV (16%) from measured ones on average, and mostly too low.", "formation_energies": "They are VASP's, all lowered by 0.37 eV, which is our DFT code's difference from it on single points at a charge of 0, each with its own elements. That is because VASP's PAW files here are lighter. The codes' difference can change with the guest's valence and bonds, so at another charge most of that shift may not apply."}, "values": {"host_band_gap_in_HSE06_eV": 5.3, "stable_charges": [0], "transition_levels": [], "formation_energy_with_fermi_level_at_valence_band_top_eV": {"+1": 7.21, "0": 6.94}, "formation_energy_with_fermi_level_in_mid_gap_eV": 6.94, "growth_for_these_energies": {"favours_the_defect": "most", "chemical_potentials_from_elements_at_0_K_eV": {"Ge": 0.0, "C": 0.12}, "in_equilibrium_with": ["elemental Ge"]}}, "bader_charges": {"method": "Bader's partition of r²SCAN's density in our DFT code, on VASP's structures and spins, in units of e. They are usually much smaller than formal charges.", "by_the_cell's_charge": {"0": {"guest": 1.69, "atom_that_it_replaces": 0.0, "nearest_neighbours": [{"element": "C", "count": 4, "mean_charge": -0.42, "in_the_perfect_crystal": 0.0}]}}}, "second_code": {"method": "Our DFT code repeated the stable states in r²SCAN as single points on VASP's structures and spins, with its own PAW files and its own energies of the elements. It then searched each for a lower electronic state, with the spin free and the atoms held. The structures, the band edges, any change in a larger supercell and any hydrogen-like estimate are taken from the first calculation, so those aren't checked.", "formation_energy_from_the_elements_in_mid_gap": {"VASP_eV": 7.2, "dft_eV": 6.83, "difference_as_percent": -5.2}, "search_by_charge": {"0": "It found no state more than 0.05 eV lower."}}}, "HSE06": {"method": {"name": "HSE06 supercell at one k-point, with the atoms relaxed from where r²SCAN left them after a search in PBEsol, and corrected for its size, with r²SCAN's changes of energy in a larger supercell of 280 atoms", "program": "Our DFT code, after the semilocal runs in VASP 6.6.1, with our own scripts for the search, the relaxations and the size correction", "known_error": "As it's run here, against 18 measured levels of s and p elements on a site (13 in Si or Ge), this method was 0.08 eV off on average, or 9% of the gap (36% at worst), and mostly too high, where guessing mid-gap is 32% off. That passed our mark. The tests of the method as it's run here weren't blind: the calculation, and our rules for which values count, were refined after results on those cases had been seen, though nothing was fitted to them."}, "values": {"host_band_gap_eV": 5.3, "stable_charges": [0], "transition_levels": []}}, "DD-RSH-CAM": {"method": {"name": "DD-RSH-CAM supercell at one k-point, with the atoms relaxed from where r²SCAN left them after a search in PBEsol, and corrected for its size, with r²SCAN's changes of energy in a larger supercell of 280 atoms", "program": "Our DFT code, after the semilocal runs in VASP 6.6.1, with our own scripts for the search, the relaxations and the size correction", "known_error": "As it's run here, against 16 measured levels of s and p elements on a site (13 in Si or Ge), this method was 0.10 eV off on average, or 10% of the gap (42% at worst), and mostly too high, where guessing mid-gap is 31% off. That passed our mark. It gave no value for 2 more. The tests of the method as it's run here weren't blind: the calculation, and our rules for which values count, were refined after results on those cases had been seen, though nothing was fitted to them."}, "values": {"stable_charges": null, "transition_levels": null}}}, "agreement": "The functionals r²SCAN and HSE06 agree that this defect stays neutral, with no donor or acceptor level. The defect has no settled list of charges in DD-RSH-CAM. Levels that aren't settled in DD-RSH-CAM are left out of this comparison, and may differ more. These results aren't independent: the hybrids start from r²SCAN's structures and spins, or from each other's, and try no other charge, and r²SCAN takes HSE06's band edges.", "formation_energy_from_the_elements_in_mid_gap": {"about": "The guest comes from its element at 0 K, and any atom that it replaces returns to its own, so no compound limits their chemical potentials. The Fermi level is in the middle of HSE06's gap, and each method has its own lowest charge there. The elements have r²SCAN's structures and magnetic orders in each method, but for weak moments and moves worth under 0.05 eV, and any change that r²SCAN found in a larger supercell is added in each. Unless it's noted otherwise, the r²SCAN and rev-vdW-DF2 values are VASP's, shifted by our DFT code's difference from it on single points in r²SCAN. The HSE06 value comes from the same code and supercells as its levels, with no dispersion forces. The rev-vdW-DF2 value comes from single points in VASP on r²SCAN's structures and spins, at each charge within 0.5 eV of the lowest in r²SCAN. HSE06's and rev-vdW-DF2's formation energies haven't been checked against measurements. The shift of VASP's values is 0.37 eV downwards.", "r²SCAN": {"program": "VASP, shifted towards our DFT code", "charge": 0, "energy_eV": 6.83}, "HSE06": {"program": "our DFT code", "charge": 0, "energy_eV": 6.72, "by_charge_with_fermi_level_at_valence_band_top_eV": {"0": 6.72}}, "rev-vdW-DF2": {"program": "VASP, shifted towards our DFT code", "charge": 0, "energy_eV": 6.99}, "agreement": {"on_the_sign": "they agree", "spread_eV": 0.27, "spread_as_percent_of_the_mean_size": 4}}, "explaining_quantities": {"about": "These are for the first supercell, and the charges that came out stable, except those whose energy is only an estimate. Each functional relaxes from the last one's structure, and stops once it's predicted to gain under 8 meV more (16 in r²SCAN, after its first step), so distances may be a few hundredths of an Å off its own minimum, or still the last one's. One k-point can split bonds that should be equal, by as much as 6% for a soft centre in a narrow gap, and so a splitting of that size doesn't show a real distortion. A guest's move off its site may be false too. Orbitals are Kohn–Sham ones at the supercell's one k-point, which misses the band edges, and count from that functional's own valence-band top with no correction for the cell's charge, so they aren't transition levels. The nearest atoms needn't all be bonded.", "host_band_edges_on_r²SCAN's_structure_with_the_mean_potentials_aligned": {"r²SCAN": {"valence_band_top_eV": 0.0, "conduction_band_bottom_eV": 4.33}, "HSE06": {"valence_band_top_eV": -0.6, "conduction_band_bottom_eV": 4.7}}, "host_static_permittivity_in_r²SCAN_principal_values": [5.8, 5.8, 5.8], "r²SCAN": {"moments_and_shares": "within VASP's atomic spheres", "nearest_atoms_of_the_replaced_atom_Å": {"C": [1.54, 1.54, 1.54, 1.54]}, "by_charge": {"0": {"nearest_atoms_Å": {"C": [1.77, 1.77, 1.77, 1.77]}, "guest_off_its_site_Å": 0.0, "largest_move_of_a_host_atom_Å": 0.23, "the_cell's_moment_μB": 0, "highest_filled_orbital": {"eV": -0.09, "percent_on_the_guest": 5}, "lowest_empty_orbital": {"eV": 4.93, "percent_on_the_guest": 2}}}}, "HSE06": {"moments_and_shares": "Hirshfeld's and Voronoi's, in our DFT code", "nearest_atoms_of_the_replaced_atom_Å": {"C": [1.54, 1.54, 1.54, 1.54]}, "by_charge": {"0": {"nearest_atoms_Å": {"C": [1.76, 1.76, 1.77, 1.77]}, "guest_off_its_site_Å": 0.0, "largest_move_of_a_host_atom_Å": 0.23, "the_cell's_moment_μB": 0, "highest_filled_orbital": {"eV": -0.13, "percent_on_the_guest": 2}, "lowest_empty_orbital": {"eV": 5.93, "percent_on_the_guest": 1}}}}, "DD-RSH-CAM": {"moments_and_shares": "Hirshfeld's and Voronoi's, in our DFT code", "nearest_atoms_of_the_replaced_atom_Å": {"C": [1.54, 1.54, 1.54, 1.54]}, "by_charge": {"+1": {"is_settled": false, "nearest_atoms_Å": {"C": [1.76, 1.76, 1.78, 1.78]}, "guest_off_its_site_Å": 0.01, "largest_move_of_a_host_atom_Å": 0.24, "the_cell's_moment_μB": 1, "moment_on_the_guest_μB": 0.04, "highest_filled_orbital": {"eV": -0.11, "percent_on_the_guest": 2}, "lowest_empty_orbital": {"eV": 0.7, "percent_on_the_guest": 3}}, "0": {"is_settled": false, "nearest_atoms_Å": {"C": [1.77, 1.77, 1.77, 1.77]}, "guest_off_its_site_Å": 0.0, "largest_move_of_a_host_atom_Å": 0.23, "the_cell's_moment_μB": 0, "highest_filled_orbital": {"eV": -0.14, "percent_on_the_guest": 2}, "lowest_empty_orbital": {"eV": 6.21, "percent_on_the_guest": 2}}}}}, "structure": {"host": {"relaxed_in": "r²SCAN", "relaxed_by": "our DFT code", "origin_choice": 2, "cell": {"a": 3.56}, "sites": [["C", "8a", 0.125, 0.125, 0.125]], "starting_structure": "a measured one from the Crystallography Open Database"}, "defect_in_r²SCAN": {"supercell_vectors_Å": [[7.119, -7.119, 0.0], [7.119, 0.0, 7.119], [0.0, -7.119, 7.119]], "the_16_nearest_atoms_from_the_guest_by_charge_Å": {"0": [["C", -1.02, 1.02, 1.02], ["C", -1.02, -1.02, -1.02], ["C", 1.02, 1.02, -1.02], ["C", 1.02, -1.02, 1.03], ["C", 0.02, -1.82, 1.82], ["C", 0.02, 1.82, -1.82], ["C", 1.82, -1.82, 0.02], ["C", 1.82, 0.02, -1.82], ["C", 1.82, -0.02, 1.82], ["C", 1.82, 1.82, -0.02], ["C", -1.82, -0.02, -1.82], ["C", -1.82, -1.82, -0.02], ["C", -0.02, -1.82, -1.82], ["C", -1.82, 0.02, 1.82], ["C", -1.82, 1.82, 0.02], ["C", -0.02, 1.82, 1.82]]}}}, "notes": {"on all the methods": ["Charges from +2 to −2 were calculated, in a supercell of 128 atoms whose images lie 10.1 Å apart. There, at one mean-value k-point, away from Γ, VASP relaxed 22 defect structures with PBEsol, and then, with r²SCAN, the best at each charge that the defect held. A relaxation stops, often at its first step in the second functional, once it is predicted to gain under 4 meV more in the first or 8 meV in the second (16 after its first step), and that gain is counted. One that runs out of steps may have up to 50 meV left. The size correction (after Kumagai and Oba) uses a static permittivity of 5.8. Of the structures in PBEsol, 8 began from random distortions, at charges of +1 and 0. Where PBEsol left other forms near the best there, the lowest few were relaxed in r²SCAN too. That stage found no clearly lower state that is counted.", "Every value leaves out spin–orbit coupling, which in r²SCAN hardly changes the host's gap.", "The host was relaxed with its symmetry kept. On a coarser k-mesh that both codes took, VASP's gap with the supercell's PAW files differs from our DFT code's in HSE06 by −0.018 eV (−0.3%), and in DD-RSH-CAM by −0.009 eV (−0.2%).", "DD-RSH-CAM's share of exact exchange comes from the electronic permittivity in r²SCAN, and wasn't made self-consistent. Fitted to the screening in the random-phase approximation on r²SCAN's bands, its inverse range is 1.68 Å⁻¹.", "The search can still miss a lower structure. In 91 settled defects of a random sample, twelve further random starting structures at each charge that they held lowered the least energy at some Fermi level by over 0.1 eV in 11, in r²SCAN's first supercell. The median of those falls was 0.4 eV (17% of the gap), and the largest 1.9 eV. Counting unstable charges too, 27 of 424 states fell by over 0.1 eV. This record's values include no such further random structures.", "To scale any error here, 0.1 eV is 1.9% of this crystal's gap in HSE06. The tests and other runs of ours that the methods' notes cite mostly used earlier builds of the programs."], "on r²SCAN": ["Aligned by the mean electrostatic potential, HSE06's valence-band top lies 0.60 eV below r²SCAN's, and its conduction-band bottom 0.38 eV above r²SCAN's, whose gap is 4.33 eV with the supercell's settings. Unless it is said below, a deep level stays put while those edges move, so its depth changes by that edge's shift.", "With r²SCAN, VASP also relaxed the states that are stable or nearly so in a larger supercell, of 280 atoms whose images lie 12.8 Å apart, and corrected them likewise. That changed their energies by −0.22 eV at +1 and −0.20 eV at 0. The results include those changes, while the structures are the first cell's. Any other charge takes the change of the nearest one that was repeated. Counting from the valence-band top, the first cell alone gave no level in the gap. A still larger cell might move the formation energy by up to as much again, either way.", "The defect is neutral at every Fermi level, with no level in the gap. No positive state was found to be stable in the gap (though the crossing (+1/0) lies only 0.27 eV inside the valence band).", "At a charge of 0, it has 4 C at 1.77 Å, where C had 4 C at 1.54 Å.", "The supercell's shape and volume were held, and the strain around this Ge reaches its images, so the formation energies may be too high or too low.", "At a charge of +1, where it isn't stable, the last carriers may be the band's own, which only so small a cell holds near the defect. HSE06 often makes so wide a gap too narrow, by a few tenths of an eV or, in the widest, by over 2 eV, so levels may lie further from one edge or both than is given, and one just inside the true gap may be missed. The edges' error also passes into the formation energies of charged states, and of those with a shallow or localised carrier.", "The chemical potentials rest on energies at 0 K in r²SCAN, by our DFT code, of the elements, the host and any competing phases, each relaxed within its symmetry and searched for lower magnetic states in small cells. Those phases were picked from lists of known and predicted crystals by earlier calculations and learned potentials' estimates, so one may have been missed. Unmeasured cells that seem to be only the host with a little of the guest weren't counted.", "Carbon's chemical potential is diamond's own, counted from graphite.", "Only the nearest neighbours are listed, so longer bonds may be left out."], "on HSE06": ["Our DFT code then relaxed the perfect cell and two of the defect's structures in HSE06, on the same lattice. The perfect cell's atoms hardly moved. The valence-band top is the perfect cell's highest level, moved by HSE06's step from its k-point to the true top, and the gap of 5.3 eV is HSE06's by our DFT code.", "At each structure's end our DFT code searched for a lower electronic state, with the net spin free. The atoms were held in that search, so it can miss a state that is lower only once they have moved. For the states that count it found none more than 0.03 eV lower.", "With r²SCAN, VASP also relaxed the states that are stable or nearly so in a larger supercell, of 280 atoms whose images lie 12.8 Å apart, and corrected them likewise. That changed their energies by −0.22 eV at +1 and −0.20 eV at 0. HSE06 wasn't run in that cell, and its energies at those charges are given the same changes. Any other charge takes the change of the nearest one that was repeated.", "The defect is neutral at every Fermi level, with no level found in the gap. No positive state was found to be stable in the gap (though the crossing (+1/0) lies only 0.15 eV inside the valence band). No negative state was found to be stable in the gap.", "Counting from the valence-band top, the study from r²SCAN's energies, in the same gap, has no level in the gap.", "At a charge of 0, it has 4 C at 1.77 Å, where C had 4 C at 1.54 Å.", "The defect's own relaxation in HSE06 gained 0.01 eV at +1 and 0.01 eV at 0.", "HSE06 often makes so wide a gap too narrow, by a few tenths of an eV or, in the widest, by over 2 eV, so levels may lie further from one edge or both than is given, and one just inside the true gap may be missed.", "Only the nearest neighbours are listed, so longer bonds may be left out."], "on DD-RSH-CAM": ["Our DFT code then relaxed the perfect cell and two of the defect's structures in DD-RSH-CAM, on the same lattice. The perfect cell's atoms hardly moved. The valence-band top is the perfect cell's highest level, moved by DD-RSH-CAM's step from its k-point to the true top, and the gap of 5.6 eV is DD-RSH-CAM's by our DFT code. DD-RSH-CAM's share of exact exchange falls from 100% at short range to 17% at long range, which is the inverse of the crystal's electronic permittivity, and is half way between at 0.3 Å.", "At each structure's end our DFT code searched for a lower electronic state, with the net spin free. The atoms were held in that search, so it can miss a state that is lower only once they have moved. For the states that count it found none more than 0.03 eV lower.", "With r²SCAN, VASP also relaxed the states that are stable or nearly so in a larger supercell, of 280 atoms whose images lie 12.8 Å apart, and corrected them likewise. That changed their energies by −0.22 eV at +1 and −0.20 eV at 0. DD-RSH-CAM wasn't run in that cell, and its energies at those charges are given the same changes. Any other charge takes the change of the nearest one that was repeated.", "Its levels in DD-RSH-CAM aren't settled, since at a charge of +1 a carrier has a wide orbital, which in so small a cell gains up to 0.3 eV too much by exchange with itself.", "Counting from the valence-band top, the study from r²SCAN's energies, in HSE06's gap of 5.3 eV, has no level in the gap.", "These further numbers aren't settled. By DD-RSH-CAM's own states, at +1 and 0, (+1/0) lies 0.03 eV above the valence-band top. The energy of so spread a hole depends on the cell. At its one k-point, the perfect crystal's highest filled level lies 0.29 eV below the valence-band top, and the hole gains up to 0.34 eV by exchange with itself."]}, "run_times": ["HSE06 single point, with a search for lower states, in our DFT code (128 atoms): 159 s on 8 vCPUs (AMD EPYC).", "HSE06 relaxation, with a search for lower states, in our DFT code, 3 runs (128 atoms): 114 to 459 s each on 8 vCPUs (AMD EPYC, Intel Xeon).", "HSE06 band edges of the host in our DFT code (2 atoms): 4 s on 16 vCPUs (AMD EPYC).", "DD-RSH-CAM single point, with a search for lower states, in our DFT code (128 atoms): 202 s on 8 vCPUs (AMD EPYC).", "DD-RSH-CAM relaxation, with a search for lower states, in our DFT code, 3 runs (128 atoms): 118 to 401 s each on 8 vCPUs (AMD EPYC).", "DD-RSH-CAM band edges of the host in our DFT code (2 atoms): 6 s on 16 vCPUs (AMD EPYC).", "HSE06 single point of a reference in our DFT code, 2 runs (2 to 4 atoms): 16 to 22 s each on 8 vCPUs (AMD EPYC).", "r²SCAN single point, with a search for lower states, in our DFT code, 2 runs (128 atoms): 28 to 30 s each on 8 vCPUs (AMD EPYC).", "r²SCAN single point of a reference in our DFT code, 2 runs (2 to 4 atoms): 4 s each on 8 vCPUs (AMD EPYC)."]}